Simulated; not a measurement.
{"property": "core-level binding energies and their shifts (XPS)", "surface": "Si₀.₅Ge₀.₅(100), with OH on each dimer's Si and H on its Ge, on alternate sides of the row", "species": "MoO2Cl2 (dichlorodioxomolybdenum), adsorbed whole. Its Mo is bonded to 1 O of the surface. It accepts 1 hydrogen bond.", "structure_from": "r²SCAN+rVV10 in our DFT code relaxed it, after a search with a learned potential. It's the lowest structure found in which the adsorbate stays whole, but the search also met a lower product of a reaction. In that functional it lies at -0.93 eV from the clean slab and the free adsorbate.", "series": ["Core levels after adsorption of compounds of Mo on Si₀.₅Ge₀.₅(100), with OH on each dimer's Si and H on its Ge, on alternate sides of the row, changing the ligands", "Core levels after adsorption of MoO2Cl2 on the hydroxylated (100) faces of Si and Ge, changing the share of Ge", "Core levels after adsorption of MoO2Cl2 on Si₀.₅Ge₀.₅(100), changing how the surface is ended"], "slab": "The slab was cut from the bulk crystal, with 7 atomic layers and an H-capped back. The lowest 2 layers and their H are held. The best arrangements from annealing with the learned potential PET-MAD-S were at most 0.01 eV lower in DFT. Here its cell has 28 Si, 28 Ge, 24 H, 6 O, Mo and 2 Cl in all, on 1.22 nm², which makes 0.82 of the added species per nm². The alloy is one random arrangement, with each layer half Ge and every dimer Si–Ge, whereas Ge gathers at a real face.", "definition": "A binding energy is the energy that takes one electron out of that atom's core shell, with the other electrons relaxed and the nuclei held, as in the main line of an X-ray photoelectron spectrum (XPS). It counts from the clean face's vacuum level, with the substrate's own lines held where they are on the clean face, as spectra are aligned in practice. A measured spectrum counts from the sample's Fermi level, and so lies several eV lower, so it's the distances between the lines here, the substrate's included, that compare with one. A shift is this line less the other, so that a positive one is a higher binding energy. Its initial-state part is the change in the depth of the shell's Kohn–Sham level without a hole, and its final-state part is the rest, which is negative where the hole is better screened. Satellites, multiplets and vibrations are left out.", "method": "Plane-wave PAW DFT in VASP 6.6.1, in r²SCAN, HSE06 and PBEsol, all on that one structure, with a cutoff of 450 eV, real-space projectors, Gaussian smearing of 0.05 eV, a shifted 2×2 mesh, and the Coulomb kernel cut off across the vacuum. The PAW files are Si_GW, Ge_d, H, O, Mo_sv and Cl_GW. Each energy is the difference of two self-consistent total energies, with and without the hole (ΔSCF). The hole is spherical and has no spin, and the rest of the core is frozen. The runs have no spin. The electron leaves the slab. Our own classical correction turns the thin slab, with a hole in every cell, into a thick solid with one hole. It treats the hole as a charge in a layered dielectric (after Komsa and Pasquarello, Phys. Rev. Lett. 110, 095505, 2013), whose permittivity is the slab's own answer to a field in r²SCAN. With a hole the bands' fillings are held, with few or no empty bands, so VASP's warnings of too few bands and of their order are expected. The energy is minimised until a step gains under 3 meV, or for at most 16 steps (twice, if those still gain over 30), in PBEsol from the ground state's orbitals, and then in each other functional from the last one's. That aims at the state which grows out of the ground state, though where the hole pulls an empty level down, electrons can drift into it. Ge's 3d shell is in the valence, so a hole in its 3p shell stands in for one in 3d. HSE06 took one point of that mesh, plus r²SCAN's change from there to the whole mesh. Charges are Bader's, from critic2, and count the hole's own. They're only a rough guide to a shift, since a hole makes its atom's basin swell, and the border between two atoms of one element moves easily. So a species' gain of Bader electrons overstates what the hole draws from the slab, most of all where its atom is bonded to the surface. A bond here is a distance within about 0.4 Å of the sum of two covalent radii.", "scale": "", "known_errors": "Our lab check was on bare and ended faces of Si, Ge, diamond and SiC, small organic molecules on Si and Ge, and bare III–V faces. r²SCAN missed 31 measured shifts between two lines of one element in one sample by 0.12 eV on average, or 25% of their mean size (HSE06 by 0.12 eV and PBEsol by 0.14 eV), and by 0.6 at most, and had the right sign in 24 of the 25 of 0.2 eV or more. It missed 6 distances between lines of unlike elements by 0.17 eV on average, or 0.06% (HSE06 by 0.16 eV and PBEsol by 0.24 eV), and by 0.3 at most. In a change of those from one species or surface to another it missed by 0.23 eV, or 25% of the changes' mean size. That met our own marks. It had no case like this one, with such a species on this sort of substrate, so these values' errors may be larger. A transition metal's own line in a compound is less sure: r²SCAN missed 6 measured shifts of Ti, Cr, Fe and Co between gases by 0.45 eV on average, or 18% (HSE06 by 0.30 eV). The scale of Mo is set in a metallic crystal, and carries over to other materials less well. On such scales r²SCAN's binding energies of gases were off from measurements by -0.1 to +0.1 eV for Sn, -1.2 to -0.3 eV for Ti, -1.1 to -0.3 eV for Cr, +0.3 to +0.4 eV for Fe and +0.2 to +0.9 eV for Co (at most 0.3%), and no other element was tested. A distance between such a line and another element's has that error too, and shifts between like compounds should be surer. On the molecules by which we chose the PAW files, r²SCAN's shifts differed on average from those of all-electron PySCF, whose whole core relaxes, by 0.17 eV for Mo (3%; 4 molecules; 0.04 eV in the final-state part alone), 0.09 eV for Cl (3%; 7 molecules; 0.03 eV in the final-state part alone), 0.03 eV for O (2%; 8 molecules; 0.05 eV in the final-state part alone), 0.04 eV for Ge (1%; 5 molecules; 0.10 eV in the final-state part alone) and 0.18 eV for Si (7%; 6 molecules; 0.11 eV in the final-state part alone). In tests on a few insulators and semiconductors, a line moved by 0.03 eV on average and 0.16 at most with the holes twice as far apart, at the same coverage (21 holes, in PBEsol); by 0.03 eV on average and 0.10 at most with a thicker slab (9 holes, in PBEsol); by 0.01 eV on average and 0.08 at most with a finer k-mesh (15 holes, in PBEsol); by 0.03 eV on average and 0.13 at most with a cutoff of 600 eV and exact projectors (9 holes, in r²SCAN). Between our thin slabs of one compound, the distance of the substrate's own lines from each other varies by up to about 0.4 eV (0.7 in SrTiO₃). No shift of a surface species from a free molecule was checked against measurements, and such a one also has the error of the face's vacuum level. The lines are for this coverage, and include the field of the species in the other cells. In three PBEsol tests outside metals, a quarter of the coverage moved a line by 0.14 to 0.37 eV, or 14 to 27% of the species' change to the vacuum level. A line also depends on its structure: bonds 0.02 Å shorter moved one molecule's Hf 4f by 0.22 eV.", "substrate": {"about": "Its own lines are of a hole on one atom near the clean slab's middle, which is only 6 Å under its outermost atoms, moved by their initial-state shifts to the mean of that element's atoms there.", "binding_energy_eV": {"Si 2p3/2": {"r²SCAN": 103.64, "HSE06": 103.74, "PBEsol": 103.76}, "Ge 3d5/2": {"r²SCAN": 33.32, "HSE06": 33.42, "PBEsol": 33.37}}, "standard_deviation_of_those_atoms'_levels_in_r²SCAN_eV": {"Si": 0.15, "Ge": 0.1}, "electronic_permittivity_in_the_slab's_middle_in_r²SCAN": 12.2, "change_of_the_vacuum_level_from_the_clean_face's_in_r²SCAN_eV": 0.59}, "lines": [{"line": "Mo 3d5/2", "atom": "Mo1", "which_is": "Mo in MoO2Cl2, bonded to 2 O and 2 Cl, and to O of the surface", "atoms_like_it_with_itself": 1, "bond_lengths_ang": {"O": [1.67, 1.69], "Cl": [2.29, 2.3], "surface O": [2.35]}, "height_over_the_clean_face's_outermost_heavy_atom_ang": 1.5, "doubt": "Its energy was slow to settle, probably as electrons drifted into a level that the hole pulls down. So every functional's value may include some or all of that transfer, and a measured line may be split, or lie higher. The functionals differ by over 1 eV, which is far more than usual.", "binding_energy_eV": {"r²SCAN": 236.21, "HSE06": 237.05, "PBEsol": 235.74}, "shifts": [{"from": "free MoO2Cl2's Mo bonded to 2 O and 2 Cl", "eV": {"r²SCAN": -3.41, "HSE06": -3.23, "PBEsol": -3.4}, "initial-state_part_in_r²SCAN_eV": -0.31, "final-state_part_in_r²SCAN_eV": -3.1}], "in_r²SCAN": {"bader_charge_without_and_with_the_hole_e": [2.48, 2.1], "species'_gain_of_bader_electrons_with_the_hole": 0.73, "correction_for_the_hole's_images_already_included_eV": 2.5}}, {"line": "Cl 2p3/2", "atom": "Cl2", "which_is": "Cl in MoO2Cl2, bonded to Mo", "atoms_like_it_with_itself": 2, "bond_lengths_ang": {"Mo": [2.29]}, "height_over_the_clean_face's_outermost_heavy_atom_ang": 2.1, "doubt": "Its energy was slow to settle, probably as electrons drifted into a level that the hole pulls down. So every functional's value may include some or all of that transfer, and a measured line may be split, or lie higher. ", "binding_energy_eV": {"r²SCAN": 203.96, "HSE06": 204.1, "PBEsol": 204.01}, "shifts": [{"from": "free MoO2Cl2's Cl bonded to Mo", "eV": {"r²SCAN": -2.58, "HSE06": -2.49, "PBEsol": -2.56}, "initial-state_part_in_r²SCAN_eV": -0.86, "final-state_part_in_r²SCAN_eV": -1.72}], "in_r²SCAN": {"bader_charge_without_and_with_the_hole_e": [-0.49, 0.11], "species'_gain_of_bader_electrons_with_the_hole": 0.31, "correction_for_the_hole's_images_already_included_eV": 2.92}}, {"line": "O 1s", "atom": "O3", "which_is": "O in MoO2Cl2, bonded to Mo", "atoms_like_it_with_itself": 2, "bond_lengths_ang": {"Mo": [1.67]}, "height_over_the_clean_face's_outermost_heavy_atom_ang": 2.9, "doubt": "Its energy was slow to settle, probably as electrons drifted into a level that the hole pulls down. So every functional's value may include some or all of that transfer, and a measured line may be split, or lie higher. ", "binding_energy_eV": {"r²SCAN": 535.14, "HSE06": 535.39, "PBEsol": 535.23}, "shifts": [{"from": "free MoO2Cl2's O bonded to Mo", "eV": {"r²SCAN": -3.26, "HSE06": -3.05, "PBEsol": -3.24}, "initial-state_part_in_r²SCAN_eV": -0.55, "final-state_part_in_r²SCAN_eV": -2.71}], "in_r²SCAN": {"bader_charge_without_and_with_the_hole_e": [-0.73, -0.51], "species'_gain_of_bader_electrons_with_the_hole": 0.62, "range_of_the_like_atoms'_initial-state_shifts_from_this_one_eV": [0.0, 0.11], "correction_for_the_hole's_images_already_included_eV": 2.61}}, {"line": "O 1s", "atom": "O4", "which_is": "surface O bonded to H and Si, and to Mo of the species", "atoms_like_it_with_itself": 1, "bond_lengths_ang": {"H": [0.97], "Si": [1.72], "species Mo": [2.35]}, "height_over_the_clean_face's_outermost_heavy_atom_ang": -0.1, "binding_energy_eV": {"r²SCAN": 537.27, "HSE06": 537.28, "PBEsol": 537.19}, "in_r²SCAN": {"bader_charge_without_and_with_the_hole_e": [-1.47, -0.98], "correction_for_the_hole's_images_already_included_eV": 2.66}}], "agreement_of_the_functionals": {"shifts_whose_sign_they_agree_on": 3, "shifts_whose_sign_they_disagree_on": 0, "their_mean_span": "0.16 eV, or 5% of the shifts' mean size"}, "clean_face's_top_atoms'_binding_energies_in_r²SCAN_eV": ["O bonded to H and Si, 0.0 Å deep: 536.54"], "structure": {"about": "In Å, with z along the outward normal. The atoms with lines are numbered, and the rest of the species and the slab's nearest atoms follow.", "cell_ang": [[11.067, 0.0, 0.0], [0.0, 11.067, 0.0], [0.0, 0.0, 24.0]], "atoms": ["Mo1 0.00 0.00 0.00", "Cl2 0.73 2.09 0.59", "O3 -0.88 -0.32 1.39", "O4 1.67 0.47 -1.59", "O -1.17 0.07 -1.23", "Cl 1.17 -1.98 -0.09", "H 2.04 1.34 -1.42", "Si 2.07 -0.19 -3.12", "H -3.17 0.21 -1.28", "H 1.61 -4.78 -0.87", "H -1.28 -2.84 -1.63", "O -4.12 0.35 -1.46", "H -1.35 3.25 -1.60", "Si 3.01 1.56 -4.38", "H 4.17 -2.26 -1.55", "Ge 0.19 -1.21 -4.20", "Ge 3.78 -1.96 -3.00", "H 4.33 2.83 -1.63"]}, "run_times": ["the ground state of a slab in VASP, in PBEsol and then r²SCAN, with its answer to a field (89 atoms): 824 s on 16 vCPUs (Intel Xeon).", "the ground state of a slab in VASP, in PBEsol and then r²SCAN and then HSE06 (89 atoms): 1,556 s on 16 vCPUs (AMD EPYC).", "a core hole of a slab in VASP, in PBEsol and then r²SCAN, 4 runs (89 atoms): 553 to 1,120 s each on 16 vCPUs (AMD EPYC).", "a core hole of a slab in VASP, in PBEsol and then r²SCAN and then HSE06, 4 runs (89 atoms): 871 to 1,573 s each on 16 vCPUs (AMD EPYC, Intel Xeon)."]}